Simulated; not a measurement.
{"formula": "MgCdTe2", "space_group": "P-4m2", "property": "self-trapping of a carrier as a small polaron", "of": {"carrier": "electron"}, "method": {"name": "r²SCAN+rVV10 supercell at one k-point, searched from several distortions in PBEsol, with the carrier's self-interaction avoided by taking its energy from an orbital of the distorted, neutral cell and its forces from a run with a twentieth of it", "program": "VASP 6.6.1, with our DFT code for the permittivities", "known_error": "In 34 cases in oxides and halides, of which only three were free holes, it agreed with measurement on whether a carrier traps itself."}, "notes": ["A starting distortion around a single atom was calculated for Cd, and for no other element.", "The values leave out spin–orbit coupling.", "The remaining notes are on the crystal's structure and ground state.", "The gap in r²SCAN+rVV10 is typically 20 to 30% too narrow, by our tests.", "With spin–orbit coupling a gap in r²SCAN+rVV10 is usually too narrow, so it needn't be nearer the real one than the gap without."], "values": {"trapping_energy_eV": 0.0}, "structure": {"cell": {"a": 4.589, "c": 6.454}, "sites": [["Mg", "1a", 0, 0, 0], ["Cd", "1c", 0.5, 0.5, 0.5], ["Te", "2g", 0, 0.5, 0.2445]], "relaxed_in": "r²SCAN+rVV10", "starting_structure": "a calculated one from the Materials Project"}, "ground_state": {"method": "r²SCAN+rVV10", "program": "our DFT code", "energy_above_hull_meV_per_atom": 3, "magnetic_order": "none"}, "notes_on_the_results": {"notes": ["The supercell has 48 atoms, and its images lie 12.1 Å apart. In that cell, at one mean-value k-point, away from Γ, VASP relaxed one starting distortion with PBEsol, in which it never bound the electron, and then that one with r²SCAN+rVV10. In r²SCAN+rVV10, at that k-point, the undistorted cell's lowest empty orbital is 53% on Te and 42% on Cd, counting only what lies within spheres about the atoms, which would miss much of it if it is s-like.", "No self-trapped electron was found. From the likeliest starting structure it spread too far to count as localised in both functionals, even when the forces that it exerts on the atoms were artificially increased. So the trapping energy is given as 0. A large polaron, wider than the cell, isn't ruled out."]}, "run_times": {"this_property": ["Our DFT code, r²SCAN single point, 2 runs (4 atoms): 6 s (64 k-points) and 6 s (256 k-points) on 4 vCPUs (AMD EPYC).", "Our DFT code, r²SCAN single point with band energies, 2 runs (4 atoms, 64 k-points): 6 s (bands at 3 k-points) and 9 s (bands at 66 k-points) on 4 vCPUs (AMD EPYC).", "Our DFT code, r²SCAN DFPT Γ-point phonons, permittivity and Born charges with their ground state (4 atoms, 108 k-points, further k-points of its own for the field's response): 1.9 min on 4 vCPUs (Intel Xeon Platinum 8259CL).", "pydefect, finite-size charge corrections: 2 s on 4 vCPUs (AMD EPYC)."]}}